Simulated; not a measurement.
{"film": "amorphous In–Ga–Zn oxide (In:Ga:Zn = 3:1:2)", "defect": "an oxygen vacancy", "method": "Plane-wave PAW DFT in VASP 6.6.1, with the potentials In_d, Ga_d_GW, Zn, O and H, at 450 eV, in a periodic amorphous cell of about 72 metal atoms, made self-consistent at the one k-point (¼, ¼, ¼). Each run begins with a rough one in PBEsol, which in a charged cell gives a BRMIX warning, as it starts from neutral atoms. Every run is a single point at a structure that r²SCAN relaxed in our DFT code, in a cell that a learned potential had quenched. A defect's structure is a minimum from a search about one site. It needn't be the lowest there, nor its charge the stable one. The cell has one defect for about 100 O, and a uniform background cancels any charge. Its O are matched to the perfect film's by the least movement, which also names any vacant site, and a distance from the defect is from the nearest of that site and its H. r²SCAN and LAK are meta-GGAs, and HSE06 is a screened hybrid. A shift is a core electron's binding energy, as XPS sees it, less its element's mean in the perfect cell. An initial-state shift has no hole, and is that of the depth of r²SCAN's 1s level, for the metals too. A shift with the hole comes from the cost in total energy of taking an electron from one atom's O 1s, In 3d, Ga 2p or Zn 2p shell and out of the cell, while the valence electrons relax, without spin, and the atoms and the other core electrons are held. That cost less the 1s level's depth is set against its mean over eight O, or two atoms of that metal, drawn at random from the perfect cell, and the difference is added to the initial-state shift. A defect's cell is aligned with the perfect one on the levels of the half of the atoms that lie furthest from the defect. The atoms described are any hydroxyl's O, the nearest metal to any H on metal and, where electrons are trapped, the nearby metal or pair of metals whose spheres gain most s electrons in r²SCAN. Beside an H, those must also match the metals that hold the electrons in our DFT code. If that leaves no O or no metal, the most changed one is added, which is that within 4 Å whose 1s level the defect moves most, up or down. In, Ga and Zn count as bonded to O within 2.65, 2.35 and 2.5 Å, and to H within 2.45, 2.2 and 2.25, and H to O within 1.3.", "film's_making": "The film is modelled by 7 cubic, periodic and stoichiometric cells of 168 atoms, with no surface and no hydrogen of their own. A learned potential cooled each from a melt, at 10 K/ps from 1,900 to 700 K, at no pressure. 1 more of this film's cells was dropped for beginning to crystallise. r²SCAN relaxed the cells to zero pressure, though a cube keeps a shear stress of about 1 GPa, and aged them: it put a vacancy (neutral, and +2) or a proton at each O, or a hydride beside each metal atom, relaxed, undid that and relaxed again, and kept any form that was over 0.04 eV lower with no O–O or metal–metal bond. A wider search can still find lower ones. A sputtered or ALD film isn't made so, and its structure may differ.", "known_errors": "An initial-state shift can have the wrong sign beside a defect: in our first 450 or so defects, r²SCAN's hole added 0.4 to 1.0 eV at a hydroxyl, and took 0.3 to 1.0 eV from a metal with trapped electrons, 0.2 ± 0.1 from a hydride's metal and 0.1 ± 0.2 from an O beside a vacancy. Beside a charged defect that was alone, with no free carriers, the shifts would be roughly 0.2 eV higher for each positive charge and lower for each negative one, which can be 100% of them, and that isn't added. The few drawn atoms leave the zero of the shifts with a hole unsure by about 0.04 eV, or 8% of a shift of 0.5 eV. In five defects' cells, a cutoff of 600 eV or four k-points moved r²SCAN's shifts by at most 0.01 eV, or 2% of their mean size. Between gases, such shifts were within about 5% of those of PySCF with all electrons, though each metal had only two or three gases. No larger cell was tried, and no second code has repeated a film.", "lab_check": "Against hydroxyls' measured O 1s shifts in eight crystalline hydroxides and oxyhydroxides, r²SCAN's were 14% (0.16 eV) off on average, mostly too small, which passes our bar of 25%. LAK's and HSE06's were 12% off. In amorphous InGaZnO₄, ZnGa₂O₄ and ZnAl₂O₄, seven separations of O 1s from a metal's line, less the same in that metal's own oxide, were 92% (0.23 eV) off in r²SCAN, which misses that bar, though the sources themselves scatter by 0.1 to 0.3 eV. The shifts of metal–metal bonds in GaSe and InSe had the right sign and were 33% too small, but are too few for a test. No shift at a vacancy or a hydride was checked.", "series": "XPS shifts: oxygen vacancies in amorphous In–Ga–Zn oxide (In:Ga:Zn = 3:1:2)", "cell": {"name": "cell 7, site 112", "atoms_with_no_defect": "In36 Ga12 Zn24 O96", "side_Å": 12.89, "film's_density_g/cm³": 6.19}, "charge": "+2", "metals_about_the_vacant_site_in_the_perfect_film": "InGa2Zn", "atoms_within_4_Å_of_the_defect_or_described_below,_by_their_numbers_in_this_cell,_xyz_in_Å": "the vacant site: 0.00 0.00 0.00; O 130: -0.49 1.57 0.17; Zn 54: -0.77 0.86 -1.88; Ga 44: -0.96 -2.00 -0.51; Ga 37: -0.77 1.14 1.93; In 19: 1.55 1.91 -0.25; O 144: -1.61 -1.66 1.18; O 101: -1.53 -0.97 -1.94; O 136: 1.05 1.24 -2.31; O 135: 0.69 -2.76 -0.29; O 90: 0.15 -0.08 2.88; O 145: -2.59 0.82 1.81; Zn 71: 2.10 -2.46 1.01; O 84: 2.11 1.93 1.88; O 137: -2.41 1.77 -1.79; Zn 61: 2.06 0.14 2.95; In 22: -2.59 2.56 0.16; Ga 42: -3.36 -0.97 1.12; O 94: 3.25 -0.84 1.55; O 110: 3.53 1.28 -0.64; In 16: -0.70 -2.23 3.08; O 152: 1.35 -2.45 2.78", "atoms": [{"line": "O 1s of atom 130", "is": "the most changed O within 4 Å", "neighbours_(and_how_many_O_each_metal_has)": "Ga at 1.83 Å (4 O), In at 2.11 Å (5 O), Zn at 2.18 Å (4 O), In at 2.33 Å (6 O)", "from_the_defect_Å": 1.65, "in_the_perfect_film": "Ga at 1.89 Å (5 O), In at 2.14 Å (6 O), In at 2.21 Å (6 O), In at 2.37 Å (5 O)", "moved_from_there_Å": 0.97, "initial-state_shift_in_r²SCAN_eV": 0.65, "of_which_the_change_from_the_perfect_film_eV": 0.92, "shift_with_the_hole_eV": {"r²SCAN": 0.73, "LAK": 0.75, "HSE06": 0.76}}, {"line": "In 3d of atom 22", "is": "the most changed metal within 4 Å", "neighbours": "O at 2.11, 2.13, 2.16, 2.22, 2.33 and 2.39 Å; nearest metal Ga at 2.90 Å", "from_the_defect_Å": 3.64, "in_the_perfect_film": "O at 2.13, 2.13, 2.14, 2.15, 2.24 and 2.42 Å; nearest metal Ga at 2.91 Å", "moved_from_there_Å": 0.13, "initial-state_shift_in_r²SCAN_eV": 0.19, "of_which_the_change_from_the_perfect_film_eV": 0.4, "shift_with_the_hole_eV": {"r²SCAN": 0.15, "LAK": 0.17, "HSE06": 0.15}}], "other_atoms_within_4_Å": {"columns": "the atom (and its neighbours), its distance from the defect in Å, its initial-state shift in r²SCAN, and the change in that from the perfect film, in eV", "rows": ["Zn 54 (4 O) 2.20 0.47 0.32", "Ga 44 (4 O, was 5 O) 2.28 0.38 0.30", "Ga 37 (4 O, was 5 O) 2.37 0.05 0.08", "In 19 (5 O, was 6 O) 2.48 0.28 0.17", "O 144 (InGa2, was In2Ga2) 2.60 0.54 0.15", "O 101 (GaZn3) 2.65 0.96 0.53", "O 136 (In3Zn) 2.82 0.40 0.18", "O 135 (InGaZn) 2.86 0.14 0.42", "O 90 (InGaZn2) 2.89 -0.08 0.12", "O 145 (In2Ga2) 3.27 0.11 0.01", "Zn 71 (4 O) 3.39 -0.03 0.08", "O 84 (In3Zn) 3.42 0.20 0.20", "O 137 (InGaZn) 3.49 -0.08 0.03", "Zn 61 (4 O) 3.60 -0.07 0.06", "Ga 42 (5 O) 3.68 -0.10 0.00", "O 94 (In2Zn2) 3.69 0.17 0.03", "O 110 (In4) 3.81 0.38 -0.02", "In 16 (6 O, was 5 O) 3.86 0.34 0.10", "O 152 (In2Zn) 3.94 -0.40 -0.06"]}, "initial-state_shifts_in_r²SCAN_of_the_cell's_95_O": {"mean_change_from_the_perfect_film_of_the_12_within_4_Å_eV": 0.21, "greatest_eV": {"here": 0.96, "at_the_same_sites_in_the_perfect_film": 0.93}, "number_over_+0.8_eV": {"here": 2, "at_the_same_sites_in_the_perfect_film": 1}}, "rough_addition_to_the_shifts_beside_the_defect_if_it_were_alone,_with_no_background_or_free_carriers,_as_a_point_charge_in_the_film's_calculated_static_permittivity_eV": 0.37, "mean_seconds_for_one_hole_on_16_vCPUs,_with_the_last_two_starting_from_r²SCAN's_orbitals": {"the start in PBEsol": 710, "r²SCAN": 768, "LAK": 811, "HSE06": 3373}, "run_times": ["r²SCAN ground state, with core levels and field gradients, in VASP, 2 runs (167 to 168 atoms): 634 to 721 s each on 16 vCPUs (AMD EPYC).", "single points with a core hole in r²SCAN, then LAK, then HSE06, in VASP, 2 runs (167 atoms): 5,071 to 6,257 s each on 16 vCPUs (AMD EPYC).", "LAK ground state, with core levels and field gradients, in VASP (167 atoms): 720 s on 16 vCPUs (Intel Xeon).", "HSE06 ground state, with core levels and field gradients, in VASP (167 atoms): 2,992 s on 16 vCPUs (AMD EPYC)."]}